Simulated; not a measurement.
{"material": "amorphous SiO₂/largely crystalline HfO₂ with an oxide layer of 75% Mg and 25% Pr", "family": "dipole layers between amorphous silica and largely crystalline hafnia", "design": {"dopant": "Mg", "codopant": "Pr", "share": 25}, "added_cations_1e14_per_cm2": {"Mg": 5.44, "Pr": 1.81}, "method": "Learned potentials made this structure. NEP89 quenched the two films, and PET-MAD relaxed them, and then, with every mass set to 25 u, melted the middle of the stack at 5000 K, held it at 3200 K for 4.5 ps, cooled it to 1400 K in 9 ps and then to 100 K, and relaxed it. r²SCAN in our DFT code at 500 eV (PAW, Γ point, dipole correction) then relaxed it for up to 12 steps, towards 0.12 eV/Å. Atoms tagged 0 stayed where the potentials put them, and those tagged 2 moved as one body. The undoped stacks' and crystalline oxides' values were calculated beforehand in our DFT code, with the same PAW files. A threshold shift is the vacuum step of a blank, which is the same stack with a layer of HfO₂, less this stack's. The learned potential is poor for open 4f shells, so it melted La in place of Pr, and only the DFT relaxation tells the two apart. There Pr is trivalent, with its 4f electrons held in the core, so their levels are left out of the gap.", "check_against_measurements": "This method missed its check: for six elements, differences between mean shifts were 0.32 V off, where 0.25 was allowed and predicting no change gives 0.44. That supports a large change's direction, and not its size. The other quantities are unchecked. No measured shift was compared for Pr.", "limits": "There is no silicon channel, gate metal or fixed charge, and the layer was put at the interface by hand. The potentials have no explicit long-range electrostatics. PET-MAD's energies favour large dipoles more than r²SCAN's do, so it probably exaggerates differences between layers. The slab's free faces can set its gap. The melt's height is fixed by an assumed volume for each oxide, which the added thickness mostly repeats.", "note": "This is one small glass. Its step scatters from glass to glass by 0.6 to 1.2 V, depending on the layer, so only the mean of many is a prediction. A state's shares are as our DFT code divides it among the atoms, and another division would give other shares.", "caution": "Some of these results are doubtful; see the notes after them.", "zero_of_the_shifts": "The blank only adds HfO₂ to HfO₂, which should shift nothing, yet its vacuum step lies 0.26 ± 0.05 V from that of the stack with no layer, for an unknown cause. So the zero of these shifts is unsure by about that much, and those from the blank were mostly more negative than the measured ones.", "threshold_shift_of_all_cells_V": {"mean": -0.412, "standard_error": 0.072, "cells": 128, "mean_from_the_stack_with_no_layer": -0.147}, "r2SCAN": {"vacuum_step_hafnia_less_silica_eV": -1.696, "slab_gap_eV": 3.802, "highest_filled_state_shares": {"O": 0.93, "Si": 0.06, "Hf": 0.0, "Mg": 0.0, "Pr": 0.0}, "lowest_empty_state_shares": {"O": 0.39, "Si": 0.0, "Hf": 0.61, "Mg": 0.0, "Pr": 0.0}, "threshold_shift_V": 0.345, "largest_force_left_eV_per_angstrom": 0.082, "dopants": {"Mg": {"effective_coordination_number": 4.1, "oxygen_bond_angstrom": 2.013, "share_of_its_oxygens_on_Si": 0.55, "share_of_its_oxygens_on_Hf": 0.45}, "Pr": {"effective_coordination_number": 5.32, "oxygen_bond_angstrom": 2.396, "share_of_its_oxygens_on_Si": 0.55, "share_of_its_oxygens_on_Hf": 0.55}}, "Si_O_Si_bridges": 41, "oxygens_on_one_Si": 13, "O_O_bonds": 0}, "structure_from_the_learned_potentials": {"cell_angstrom": [10.5, 10.5, 28.0], "elements": "O O O O Si O O Si O Si O Si O O O O O Si Si O O Si Si Si O Si O O O Si O O O Si Si O O O Si O Si O O Si O Si O O Si O O O O O Si O O O O O O Si O Si Si O O O Si O O Si O O Hf O O O O O Hf O Hf Hf O O O Hf Hf O Hf Hf O O Hf Hf O O O O O O O O O Hf O O Hf Hf O O O O O O O Hf O O O Hf Hf Hf O Hf Hf O O O Hf O O O Hf O O O Hf O Hf O Hf O Mg O Mg O O Mg O Mg Mg Mg O O Pr O O O Pr", "tags": "11101010110011101010101001111111010100000111000000000001100111001111000111221212221211212222211111112212122121221211212111211122221221122111212211111111111111111", "positions_angstrom": [[3.287, 5.203, 11.509], [7.626, 8.247, 9.508], [8.15, 4.262, 11.08], [5.884, 2.443, 5.371], [0.661, 1.442, 11.482], [0.564, 1.267, 5.286], [7.275, 2.006, 12.067], [8.22, 1.629, 8.171], [8.85, 5.981, 9.132], [4.219, 5.108, 10.161], [4.979, 0.571, 7.137], [3.121, 4.092, 7.554], [6.492, 8.529, 11.935], [7.981, 7.366, 14.946], [8.849, 10.444, 13.874], [8.508, 2.124, 5.132], [8.735, 9.52, 11.54], [9.2, 8.319, 5.748], [1.428, 8.365, 8.869], [8.0, 7.351, 5.142], [5.584, 1.037, 9.658], [5.835, 0.018, 8.39], [7.828, 8.206, 11.116], [1.862, 1.843, 8.648], [3.276, 1.653, 5.502], [4.386, 7.761, 8.94], [8.44, 2.015, 9.681], [3.194, 4.94, 8.923], [0.548, 10.484, 12.211], [9.476, 7.012, 14.377], [10.146, 8.211, 13.456], [0.213, 8.506, 9.761], [7.012, 6.582, 7.42], [9.149, 5.544, 10.69], [3.934, 6.487, 6.041], [2.92, 8.262, 9.466], [9.583, 1.3, 7.368], [5.411, 6.386, 5.347], [4.66, 1.943, 6.321], [0.157, 7.94, 5.099], [6.974, 6.236, 5.818], [9.835, 2.305, 11.813], [3.209, 2.013, 9.534], [8.421, 2.665, 11.157], [1.915, 0.639, 7.557], [9.534, 1.0, 5.765], [1.792, 3.168, 7.686], [2.84, 7.321, 5.182], [8.152, 7.243, 8.38], [7.395, 0.229, 7.983], [2.162, 9.77, 5.296], [4.149, 7.168, 7.483], [7.429, 4.682, 5.5], [3.195, 5.057, 6.266], [1.643, 8.293, 5.679], [3.579, 6.762, 13.78], [4.939, 6.56, 9.916], [9.048, 9.944, 5.497], [7.467, 2.858, 7.413], [8.504, 6.799, 11.554], [5.127, 3.743, 10.278], [4.573, 2.094, 10.393], [4.41, 3.12, 7.41], [1.981, 0.748, 5.911], [3.762, 5.318, 13.156], [0.806, 1.459, 9.828], [5.323, 9.054, 8.792], [2.614, 4.281, 13.718], [7.337, 3.072, 5.805], [9.196, 7.953, 7.351], [1.437, 8.235, 7.276], [9.778, 9.653, 12.822], [0.986, 2.448, 15.456], [0.517, 8.781, 19.276], [2.299, 0.679, 22.473], [0.547, 7.078, 22.897], [2.317, 6.437, 17.071], [2.303, 9.926, 20.889], [9.85, 5.542, 13.837], [5.8, 9.933, 20.885], [9.298, 0.68, 22.471], [5.8, 7.406, 21.086], [9.242, 10.141, 18.758], [5.799, 0.683, 22.469], [0.594, 3.523, 19.187], [0.425, 0.768, 18.989], [5.799, 2.156, 21.079], [7.634, 2.366, 17.451], [7.55, 8.52, 21.369], [7.55, 4.637, 22.842], [5.799, 5.932, 22.474], [0.551, 3.265, 21.371], [4.051, 4.637, 22.846], [2.315, 3.834, 17.165], [4.003, 2.608, 17.314], [0.577, 2.226, 17.413], [9.337, 1.054, 17.102], [4.067, 6.108, 18.952], [5.913, 10.076, 13.972], [5.304, 4.893, 13.239], [0.55, 4.635, 22.842], [9.3, 7.401, 21.076], [4.004, 1.791, 15.389], [7.553, 7.08, 22.896], [7.553, 0.902, 18.9], [7.55, 3.27, 21.368], [2.3, 7.398, 21.083], [0.405, 6.061, 18.654], [4.048, 8.518, 21.373], [9.296, 4.815, 18.83], [7.55, 9.888, 22.844], [0.548, 9.885, 22.84], [7.557, 3.628, 19.236], [2.3, 2.148, 21.081], [2.104, 8.994, 17.257], [2.455, 1.324, 17.758], [4.047, 7.078, 22.901], [5.926, 5.183, 18.608], [9.301, 2.151, 21.081], [7.6, 8.77, 19.285], [3.944, 3.527, 19.204], [3.916, 7.647, 17.364], [4.049, 3.269, 21.371], [5.301, 0.207, 15.668], [5.852, 3.681, 17.256], [2.138, 10.19, 18.83], [2.299, 5.929, 22.474], [5.799, 4.684, 20.887], [4.049, 1.828, 22.897], [4.051, 9.887, 22.846], [2.346, 5.013, 18.779], [7.548, 1.83, 22.894], [9.297, 9.929, 20.886], [9.33, 3.625, 17.183], [6.05, 10.004, 18.765], [9.3, 4.678, 20.885], [0.549, 1.827, 22.9], [4.118, 8.988, 19.036], [0.58, 7.709, 17.458], [1.792, 2.307, 12.21], [9.299, 5.931, 22.468], [10.432, 6.97, 15.748], [0.55, 8.515, 21.368], [2.302, 4.677, 20.89], [1.482, 4.233, 11.86], [6.721, 9.507, 16.888], [8.402, 10.381, 15.744], [4.4, 8.854, 15.845], [0.154, 5.138, 10.917], [2.551, 2.243, 14.058], [6.996, 1.428, 15.841], [5.88, 3.282, 12.418], [7.16, 0.093, 12.615], [7.566, 7.631, 17.036], [7.823, 6.064, 18.342], [5.688, 6.699, 17.113], [0.96, 4.845, 15.296], [9.356, 8.856, 17.187], [4.517, 1.951, 11.967], [5.06, 0.956, 17.796], [5.714, 7.689, 13.998]]}, "structure_after_r2SCAN": {"cell_angstrom": [10.5, 10.5, 28.0], "elements": "O O O O Si O O Si O Si O Si O O O O O Si Si O O Si Si Si O Si O O O Si O O O Si Si O O O Si O Si O O Si O Si O O Si O O O O O Si O O O O O O Si O Si Si O O O Si O O Si O O Hf O O O O O Hf O Hf Hf O O O Hf Hf O Hf Hf O O Hf Hf O O O O O O O O O Hf O O Hf Hf O O O O O O O Hf O O O Hf Hf Hf O Hf Hf O O O Hf O O O Hf O O O Hf O Hf O Hf O Mg O Mg O O Mg O Mg Mg Mg O O Pr O O O Pr", "tags": "11101010110011101010101001111111010100000111000000000001100111001111000111221212221211212222211111112212122121221211212111211122221221122111212211111111111111111", "positions_angstrom": [[3.407, 5.393, 11.426], [7.625, 8.265, 9.499], [8.216, 4.367, 11.048], [5.884, 2.443, 5.371], [0.683, 1.593, 11.46], [0.564, 1.267, 5.286], [7.271, 2.135, 12.02], [8.22, 1.629, 8.171], [8.89, 6.014, 9.122], [4.312, 5.14, 10.09], [4.979, 0.571, 7.137], [3.121, 4.092, 7.554], [6.57, 8.666, 11.949], [7.945, 7.764, 14.913], [8.91, 10.686, 13.748], [8.508, 2.124, 5.132], [8.801, 9.628, 11.463], [9.2, 8.319, 5.748], [1.449, 8.337, 8.873], [8.0, 7.351, 5.142], [5.594, 1.032, 9.671], [5.835, 0.018, 8.39], [7.882, 8.294, 11.099], [1.862, 1.843, 8.648], [3.276, 1.653, 5.502], [4.41, 7.761, 8.926], [8.44, 2.061, 9.67], [3.215, 4.948, 8.919], [0.628, 10.627, 12.172], [9.428, 7.313, 14.415], [10.179, 8.412, 13.436], [0.242, 8.505, 9.768], [7.012, 6.582, 7.42], [9.204, 5.645, 10.688], [3.934, 6.487, 6.041], [2.937, 8.201, 9.481], [9.583, 1.3, 7.368], [5.411, 6.386, 5.347], [4.66, 1.943, 6.321], [0.157, 7.94, 5.099], [6.974, 6.236, 5.818], [9.826, 2.389, 11.799], [3.22, 1.991, 9.525], [8.429, 2.773, 11.121], [1.915, 0.639, 7.557], [9.534, 1.0, 5.765], [1.792, 3.168, 7.686], [2.84, 7.321, 5.182], [8.152, 7.243, 8.38], [7.395, 0.229, 7.983], [2.162, 9.77, 5.296], [4.149, 7.168, 7.483], [7.429, 4.682, 5.5], [3.195, 5.057, 6.266], [1.643, 8.293, 5.679], [3.674, 6.982, 13.715], [5.068, 6.562, 9.827], [9.048, 9.944, 5.497], [7.467, 2.858, 7.413], [8.574, 6.907, 11.543], [5.155, 3.75, 10.231], [4.589, 2.118, 10.38], [4.41, 3.12, 7.41], [1.981, 0.748, 5.911], [3.874, 5.548, 13.058], [0.783, 1.551, 9.812], [5.318, 9.065, 8.785], [2.652, 4.569, 13.574], [7.337, 3.072, 5.805], [9.196, 7.953, 7.351], [1.437, 8.235, 7.276], [9.832, 9.828, 12.747], [1.097, 3.01, 15.363], [0.628, 9.466, 19.116], [2.438, 1.408, 22.314], [0.685, 7.807, 22.738], [2.399, 7.076, 16.934], [2.441, 10.655, 20.729], [9.77, 5.823, 13.948], [5.939, 10.662, 20.726], [9.437, 1.41, 22.312], [5.938, 8.135, 20.927], [9.365, 10.82, 18.589], [5.938, 1.412, 22.31], [0.735, 4.224, 19.046], [0.551, 1.442, 18.837], [5.938, 2.885, 20.92], [7.755, 3.028, 17.247], [7.689, 9.249, 21.21], [7.689, 5.367, 22.683], [5.938, 6.662, 22.314], [0.69, 3.995, 21.212], [4.189, 5.366, 22.686], [2.434, 4.478, 17.016], [4.132, 3.245, 17.108], [0.692, 2.886, 17.302], [9.455, 1.706, 16.942], [4.162, 6.804, 18.837], [6.002, 10.474, 13.874], [5.357, 5.002, 13.201], [0.688, 5.365, 22.683], [9.439, 8.13, 20.917], [4.125, 2.346, 15.23], [7.691, 7.809, 22.736], [7.672, 1.584, 18.711], [7.689, 3.999, 21.209], [2.438, 8.128, 20.923], [0.52, 6.757, 18.596], [4.187, 9.247, 21.213], [9.397, 5.506, 18.663], [7.688, 10.617, 22.684], [0.687, 10.614, 22.68], [7.682, 4.292, 19.065], [2.438, 2.878, 20.922], [2.19, 9.633, 17.105], [2.598, 1.993, 17.647], [4.186, 7.808, 22.742], [5.991, 5.799, 18.447], [9.439, 2.881, 20.922], [7.742, 9.472, 19.133], [4.133, 4.246, 19.01], [3.989, 8.286, 17.278], [4.188, 3.998, 21.211], [5.423, 0.754, 15.511], [5.982, 4.313, 17.06], [2.26, 10.845, 18.665], [2.438, 6.658, 22.315], [5.938, 5.413, 20.728], [4.188, 2.558, 22.738], [4.19, 10.616, 22.687], [2.445, 5.677, 18.624], [7.687, 2.559, 22.735], [9.436, 10.658, 20.726], [9.474, 4.282, 17.048], [6.174, 10.694, 18.617], [9.439, 5.408, 20.725], [0.688, 2.556, 22.741], [4.23, 9.68, 18.896], [0.66, 8.342, 17.327], [1.807, 2.502, 12.142], [9.438, 6.661, 22.309], [10.371, 7.363, 15.797], [0.689, 9.244, 21.209], [2.44, 5.407, 20.73], [1.62, 4.418, 11.744], [6.793, 10.105, 16.759], [8.536, 10.983, 15.599], [4.454, 9.44, 15.723], [0.216, 5.28, 10.916], [2.548, 2.591, 13.992], [7.116, 2.003, 15.671], [5.847, 3.302, 12.52], [7.23, 0.219, 12.454], [7.648, 8.248, 16.928], [7.89, 6.726, 18.228], [5.739, 7.296, 16.927], [1.181, 5.429, 15.139], [9.469, 9.522, 17.01], [4.498, 2.009, 11.956], [5.182, 1.614, 17.632], [5.707, 8.117, 14.067]]}, "notes_on_the_results": {"known_limit": "Where our DFT code holds a lanthanide's 4f shell in the core, it uses pslibrary's PAW files with an added f projector. That projector was set by agreement with VASP, so a repeat in VASP isn't wholly independent. "}, "run_times": ["melt and quench of 2 cells with the learned potential PET-MAD, 64 runs (161 atoms): 2,188 to 4,863 s each on 4 vCPUs (AMD EPYC, Intel Xeon).", "r²SCAN relaxation in our DFT code, 128 runs (161 atoms): 121 to 919 s each on 16 vCPUs (AMD EPYC, Intel Xeon).", "HSE06 single point in our DFT code, 4 runs (161 atoms): 596 to 662 s each on 16 vCPUs (AMD EPYC)."]}